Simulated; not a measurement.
{"formula": "YScHf", "space_group": "Cmcm", "property": "plasma frequency and Fermi velocity", "method": {"name": "r²SCAN", "program": "The DFT code and BoltzTraP2 26.3.1", "known_error": "In our tests on 28 metals, its plasma frequencies missed the measured ones by 13% in the median and were mostly too high, most of all in the magnets Fe and FeSn, at 1.7 and 2.6 times the measured."}, "notes": ["BoltzTraP2 interpolated the bands from 1573 irreducible k-points. The sums over the Fermi surface are at 300 K, without spin–orbit coupling. The plasma frequency is Drude's, unscreened. All electrons are taken to have one mean free path λ, which isn't calculated. Correlations that make electrons heavier are left out."], "values": {"plasma_frequency_eV": 2.78, "rms_fermi_velocity_1e5_m_per_s": 2.55, "resistivity_times_mean_free_path_1e-16_ohm_m2": 17.3, "lowest_plasma_frequency_eV": 1.87, "highest_plasma_frequency_eV": 3.26, "resistivity_times_mean_free_path_along_best_axis_1e-16_ohm_m2": 13.5, "resistivity_times_mean_free_path_along_worst_axis_1e-16_ohm_m2": 31.6}, "structure": {"cell": {"a": 3.27, "b": 19.096, "c": 5.075}, "sites": [["Y", "4c", 0, 0.1999, 0.25], ["Sc", "4c", 0, 0.395, 0.25], ["Hf", "4c", 0, 0.0351, 0.25]], "relaxed_in": "r²SCAN", "starting_structure": "a calculated one from the Alexandria database"}, "ground_state": {"method": "r²SCAN", "program": "dft", "energy_above_hull_meV_per_atom": 109, "magnetic_order": "none"}, "notes_on_the_results": {"notes": ["The plasma frequency is 3.26 eV along c, 3.01 along a and 1.87 along b, with a root mean square of 2.78. On their own k-mesh, these sums have 1.21 states per eV and atom at the Fermi level.", "The resistivity times λ is 13.5 × 10⁻¹⁶ Ω m² along c, 14.8 along a and 31.6 along b, with a harmonic mean of 17.3."]}, "run_times": {"this_property": ["r²SCAN single point with band energies (6 atoms, 336 k-points, bands at 96 k-points): 14 s on 4 vCPUs (AMD EPYC).", "r²SCAN single point with band energies, 6 runs (6 atoms, 336 k-points): from 10 s (bands at 239 k-points) to 16 s (bands at 1,573 k-points) on 16 vCPUs, summing to 75 s.", "BoltzTraP2, band interpolation and Boltzmann transport, 4 runs (6 atoms, 8 bands): from 3 s (96 irreducible k-points) to 13 s (1,573 irreducible k-points) on 4 vCPUs (Intel Xeon), summing to 23 s.", "Together these used 22 vCPU-minutes."]}}